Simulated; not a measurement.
{"formula": "LaAuSn", "space_group": "F-43m", "property": "phonon spectrum", "method": {"name": "harmonic phonons by finite displacements in r²SCAN", "program": "The DFT code for the forces and phonopy 4.13 for the interpolation, with our own scripts for the force constants and sums", "known_error": "In our tests of r²SCAN on insulators without moments, the highest optical frequency at Γ, without any longitudinal shift, was typically 1.3% from the measured one (91 crystals) and the entropy at 298 K 1.2% (62), with nine in ten within about 6 and 4%, but one soft polar mode was 30% too low."}, "notes": ["The force constants are from frozen waves at 8 distinct wavevectors, on a superlattice that is at least 19 Å across.", "The sums over the modes are given whether or not the crystal survives to each temperature, and leave out anharmonicity and thermal expansion.", "An instability between the calculated wavevectors could be missed, as could a weak one to a uniform strain.", "The Debye temperature is that of a Debye spectrum with the same mean frequency, and can lie far from the usual one, which rests on the sound waves.", "The dispersion's lines are in the reciprocal axes of the conventional cell, and run from Γ up to the wave that doubles the primitive cell. A point with * is interpolated, which is least sure for the lowest branches, and can make a real mode imaginary. Without the LO–TO splitting, its longitudinal modes may be too low at ζ = 0, and any interpolated point is less sure.", "The values leave out spin–orbit coupling.", "The remaining notes are on the crystal's structure and ground state.", "The ground state's two gaps alone don't show whether spin–orbit coupling has inverted the bands.", "In an intermetallic compound, boride, carbide or silicide of a transition metal, the gap in r²SCAN can be too wide as well as too narrow.", "With spin–orbit coupling a gap in r²SCAN is usually too narrow, unless the bands are inverted, so it needn't be nearer the real one than the gap without."], "caution": "Some of these results are doubtful; see the notes after them.", "values": {"has_imaginary_modes": false, "highest_frequency_cm-1": 149, "optical_frequencies_at_gamma_cm-1": [104, 104, 104, 136, 136, 136], "frequencies_at_zone_boundary_cm-1": {"X": [50, 50, 78, 83, 93, 93, 146, 146, 149], "L": [51, 51, 72, 110, 110, 111, 131, 131, 148]}, "dispersion_cm-1": {"(ζ, 0, 0)": {"ζ = 0": [0, 0, 0, 104, 104, 104, 136, 136, 136], "ζ = 1/4*": [19, 19, 43, 102, 102, 107, 132, 139, 139], "ζ = 1/2": [35, 35, 68, 99, 99, 111, 128, 143, 143], "ζ = 3/4*": [46, 46, 77, 94, 95, 95, 142, 146, 146], "ζ = 1": [50, 50, 78, 83, 93, 93, 146, 146, 149]}, "(ζ, ζ, 0)": {"ζ = 0": [0, 0, 0, 104, 104, 104, 136, 136, 136], "ζ = 1/4*": [27, 32, 54, 100, 104, 108, 132, 139, 141], "ζ = 1/2": [46, 50, 74, 90, 111, 113, 129, 139, 146], "ζ = 3/4*": [52, 52, 76, 83, 99, 106, 141, 143, 149], "ζ = 1": [50, 50, 78, 83, 93, 93, 146, 146, 149]}, "(ζ, ζ, ζ)": {"ζ = 0": [0, 0, 0, 104, 104, 104, 136, 136, 136], "ζ = 1/8*": [19, 19, 35, 102, 104, 104, 136, 136, 139], "ζ = 1/4": [36, 36, 62, 101, 106, 106, 134, 134, 144], "ζ = 3/8*": [47, 47, 71, 107, 109, 109, 132, 132, 147], "ζ = 1/2": [51, 51, 72, 110, 110, 111, 131, 131, 148]}}, "density_of_states": {"bin_width_cm-1": 10, "percent_of_modes": [0, 0, 1, 2, 9, 10, 1, 9, 4, 9, 13, 7, 2, 12, 19]}, "mean_frequency_cm-1": 99, "mean_frequency_by_element_cm-1": {"La": 118, "Au": 72, "Sn": 107}, "debye_temperature_of_the_mean_frequency_K": 190, "widest_gap_cm-1": 13, "branch_groups": [{"branches": 6, "range_cm-1": [0, 114], "kinetic_energy_percent": {"Au": 44, "Sn": 40, "La": 16}}, {"branches": 3, "range_cm-1": [127, 149], "kinetic_energy_percent": {"La": 68, "Sn": 20, "Au": 12}}], "zero_point_energy_meV_per_atom": 18.4, "vibrational_free_energy_meV_per_atom": {"50 K": 17, "100 K": 9, "200 K": -21, "298 K": -63, "600 K": -236, "1000 K": -526}, "vibrational_entropy_J_per_K_mol_atoms": {"50 K": 8.3, "100 K": 20.5, "200 K": 36.2, "298 K": 45.8, "600 K": 63.1, "1000 K": 75.8}, "isochoric_heat_capacity_J_per_K_mol_atoms": {"50 K": 13.5, "100 K": 20.8, "200 K": 23.8, "298 K": 24.4, "600 K": 24.8, "1000 K": 24.9}, "isochoric_specific_heat_at_298_K_J_per_g_K": 0.161, "mean_on_site_force_constant_N_per_m": {"La": 124, "Au": 71, "Sn": 84}, "rms_displacement_along_one_axis_at_298_K_Å": {"La": 0.089, "Au": 0.108, "Sn": 0.09}, "rms_displacement_along_one_axis_at_0_K_Å": {"La": 0.035, "Au": 0.038, "Sn": 0.038}}, "structure": {"cell": {"a": 6.967}, "sites": [["La", "4a", 0, 0, 0], ["Au", "4c", 0.25, 0.25, 0.25], ["Sn", "4b", 0.5, 0.5, 0.5]], "relaxed_in": "r²SCAN", "starting_structure": "a calculated one from the Open Quantum Materials Database"}, "ground_state": {"method": "r²SCAN", "program": "dft", "energy_above_hull_meV_per_atom": 0, "magnetic_order": "none"}, "notes_on_the_results": {"notes": ["With so small a gap the electrons are smeared by 0.15 eV, as a metal's are, which can put some of them across it.", "The band gap in r²SCAN is too small for Born charges, so the LO–TO splitting is left out near Γ, and the top of each band of modes may be too low. So may the highest frequency, and any gap between the bands may be too wide or not be real.", "The zone's boundary is listed only where a wave doubles the cell. The softest mode there has 76% of its kinetic energy on Au and 23% on La, and moves the atoms mostly across the wavevector. Au moves furthest."]}, "run_times": {"this_property": ["r²SCAN single point (3 atoms, 12×12×12 k-mesh): 10 s on 4 vCPUs (AMD EPYC).", "r²SCAN single point, 23 runs: from 19 s (3 atoms, 12×12×12 k-mesh) to 85 s (12 atoms, 432 k-points) on 16 vCPUs (AMD EPYC), summing to 22 min.", "phonopy, phonon spectrum and thermal properties from given force constants (3 atoms): 1 s on 4 vCPUs (Intel Xeon).", "phonopy, phonon density of states from given force constants (3 atoms): 2 s on 4 vCPUs (Intel Xeon).", "phonopy, phonon dispersion from given force constants (3 atoms): 1 s on 4 vCPUs (Intel Xeon).", "Together these used 5.9 vCPU-hours."]}}